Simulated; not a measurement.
{"formula": "HgCrCl3", "space_group": "R-3", "property": "band gap", "method": {"name": "HSE06, without phonons or spin–orbit coupling", "program": "dft", "known_error": "In our tests on 44 magnetic insulators of 3d metals, HSE06 missed the measured gap, mostly an edge of absorption, by 0.7 eV on average, and was usually too wide."}, "notes": ["The least direct gap is taken within one spin.", "HSE06's band edges were sought on its k-mesh, at points where the ground state's bands lie at or near their edges, and where its own levels pointed to a narrower gap. So a place that symmetry doesn't fix is usually taken from those bands, and is only rough.", "HSE06 can hold up moments and open a false gap in a compound that is really a metal, as many with one d electron or a mixed valence are.", "HSE06 with spin–orbit coupling isn't set up here for magnets.", "Spin–orbit coupling, which is left out, may change this gap.", "Coordinates of k are in the reciprocal axes of the conventional cell.", "The remaining notes are on the crystal's structure and ground state.", "r²SCAN+U+rVV10 can choose the wrong magnetic order, or give one to a crystal that really has none."], "caution": "The crystal's structure or ground state is in some doubt; see the notes after the results.", "values": {"band_gap_eV": 0.17, "gap_type": "indirect", "valence_top_at": "Γ", "conduction_bottom_at": "near k = (0.2, 0.2, 0.24)", "least_direct_gap_eV": 0.31, "least_direct_gap_at": "zone-boundary point k = (0, 0, 1.5)", "band_gap_with_spin_orbit_eV": null, "sizes_of_the_largest_moments_within_atomic_spheres_μB": {"Cr": 2.78}}, "structure": {"cell": {"a": 5.936, "c": 26.228}, "sites": [["Hg", "6c", 0, 0, 0.1641], ["Cr", "6c", 0, 0, 0.3331], ["Cl", "18f", 0.001, 0.3523, 0.0514]], "relaxed_in": "r²SCAN+U+rVV10 (U = 1 eV on Cr)", "starting_structure": "a calculated one from the Alexandria database"}, "ground_state": {"method": "r²SCAN+U+rVV10", "program": "dft", "energy_above_hull_meV_per_atom": 78, "band_gap_eV": 0.0, "band_gap_with_spin_orbit_eV": 0.0, "magnetic_order": "ferromagnetic", "kind_of_order_is_decided_in_this_method": false}, "notes_on_the_results": {"notes": ["Both edges belong to the majority spin.", "The remaining notes are on the crystal's structure and ground state.", "The magnetic order is undecided, since the lowest states are too close to rank with confidence.", "The crystal comes out as a metal with its U, which suits insulators: a U favours moments, and an order of charges or orbitals that would open a gap can be missed."]}, "run_times": {"this_property": ["HSE06 single point with band energies, 5 runs (10 atoms, 64 k-points, spin-polarised): from 30 s (bands at 3 k-points) to 86 s (bands at 7 k-points) on 16 vCPUs, summing to 4.1 min.", "PBEsol+U single point, 6 runs (10 atoms, 16 k-points, spin-polarised): 7 to 34 s each on 4 vCPUs (Intel Xeon), summing to 1.9 min.", "PBEsol+U search for the lowest filling of the orbitals (10 atoms, 16 k-points, spin-polarised, light settings): 96 s on 4 vCPUs (Intel Xeon).", "Together these used 80 vCPU-minutes."]}}